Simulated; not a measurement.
{"formula": "C10H8N2O2", "space_group": "C2/c", "property": "effective masses", "method": {"name": "r²SCAN+rVV10 without spin–orbit coupling or phonons, as the bare bands' conductivity masses, averaged over each edge's carriers at 300 K", "program": "The DFT code and BoltzTraP2 26.3.1"}, "notes": ["A carrier's mass is the harmonic mean over directions.", "The distance to the next band is the least at one k-point, among the states within 0.1 eV of the edge.", "Values are capped at 50 mₑ. A heavier mass is only rough, and the interpolation's noise can make it far too light.", "Coordinates of k are in the reciprocal axes of the conventional cell.", "The remaining notes are on the crystal's structure and ground state.", "In a crystal of molecules, the gap in r²SCAN+rVV10 was typically 35 to 45% narrower than by G₀W₀ in our tests."], "structure": {"cell": {"a": 12.314, "b": 5.367, "c": 12.236, "beta": 107.22}, "sites": [["C", "8f", 0.0377, 0.0074, 0.2137], ["C", "8f", 0.0954, 0.2089, 0.0684], ["C", "8f", 0.1137, 0.1845, 0.7163], ["C", "8f", 0.1746, 0.0246, 0.0731], ["C", "8f", 0.1845, 0.1765, 0.6469], ["H", "8f", 0.0793, 0.3653, 0.0094], ["H", "8f", 0.115, 0.3387, 0.7739], ["H", "8f", 0.2279, 0.0369, 0.017], ["H", "8f", 0.2468, 0.3208, 0.6508], ["O", "8f", 0.0518, 0.3642, 0.3726], ["N", "8f", 0.0263, 0.1995, 0.1371]], "relaxed_in": "r²SCAN+rVV10", "starting_structure": "a measured one from the Crystallography Open Database"}, "values": {"electron_mass_mₑ": 6.9, "electron_masses_by_direction_mₑ": {"at 5° from a": 5.1, "at 5° from the normal to the ab plane": 7.0, "along b": 11}, "electron_density_of_states_mass_mₑ": 11, "effective_density_of_conduction_states_at_300_K_per_cm3": 9.2e+20, "conduction_bottom_at": "near k = (0.25, 0.22, −0.4)", "distance_to_the_next_conduction_band_eV": 0.0, "hole_mass_mₑ": 8.4, "hole_masses_by_direction_mₑ": {"along [101]": 3.5, "along b": 16, "along [10−1]": "over 50"}, "hole_density_of_states_mass_mₑ": 14, "effective_density_of_valence_states_at_300_K_per_cm3": 1.3e+21, "valence_top_at": "Γ", "distance_to_the_next_valence_band_eV": 0.0}, "ground_state": {"method": "r²SCAN+rVV10", "program": "dft", "energy_above_hull_meV_per_atom": 383, "magnetic_order": "none"}, "notes_on_the_results": {"notes": ["Holes, whose edge lies at Γ: 3.52 mₑ along [101], 15.6 along b and 120 along [10−1], with a harmonic mean of 8.42. Their density-of-states mass, with all bands and valleys, is 13.9 mₑ. At the edge's own wavevector, the next band lies 0.15 eV lower. Among the states within 0.1 eV of the edge, that vertical distance falls to zero.", "The remaining notes are on the crystal's structure and ground state.", "Its volume ends 6% smaller than in the measured structure from which it began. The calculation leaves out thermal and zero-point expansion."], "on_the_method": {"known_error": "We have no test on crystals of molecules or on bands as narrow as its electrons' and holes', whose masses depend strongly on the functional, and whose real carriers often hop as small polarons."}}, "run_times": {"this_property": ["r²SCAN+rVV10 single point with band energies, 7 runs (44 atoms, 30 k-points): from 8 s (bands at 2 k-points) to 51 s (bands at 320 k-points) on 16 vCPUs, summing to 3.2 min.", "BoltzTraP2, band interpolation and Boltzmann transport (44 atoms, 7 bands, 565 irreducible k-points): 17 s on 4 vCPUs (AMD EPYC).", "Together these used 52 vCPU-minutes."]}}